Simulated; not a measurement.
{"step": "W(C2H4)Cl4* → WCl4* + C2H4*", "face": "W(110)", "about": "Part of a network of reactions for the thermal atomic layer deposition of W on itself. The slab was cut from the crystal at rev-vdW-DF2's lattice (a = 3.172 Å), and is 6.7 Å thick, with its lowest 50% of atoms held. In rev-vdW-DF2's tests of this slab with Cl, CO and an adatom, a finer k-mesh than the energies' moved an energy of adsorption by up to 0.04 eV (2.1%), a wider cell (where the site was the same) by 0.010 eV (0.5%), and more held layers by 0.02 eV (0.8%), where the percentages are of those energies' mean size.", "method": "Plane-wave PAW DFT in our DFT code. rev-vdW-DF2 made the structures and vibrations, from starts that learned potentials proposed, and r²SCAN+rVV10, optB88-vdW and RPBE are single points on those structures. optB88-vdW is close kin to rev-vdW-DF2, so their agreement shows little, and RPBE has no dispersion, so it binds large fragments too weakly. A star marks what is adsorbed. Each fragment is alone in its cell on a clean face, where a film that grows is crowded and rough. Energies are electronic, with no zero-point energy unless they say so. The slab is W64, with its lowest 32 atoms held, in a cell of 1.14 nm² by 25 Å, with a dipole correction. Its k-mesh is 3×3 for structures and 3×3 for energies, which are extrapolated from a Gaussian smearing of 0.2 eV. Each energy had a search for lower electronic states. rev-vdW-DF2's also tested for a magnet, and the other methods have spin only where it found one. Wavenumbers are with the slab held still, so by the reduced mass the stretch of a bond to one of its atoms is too low, by up to about half where that atom is much the lighter. Reactants and products are each at their lowest found, and apart, from runs that aren't among those timed here. Atoms count as bonded within 1.22 times the sum of their covalent radii plus 0.1 Å, and hollows of different stacking aren't told apart.", "search": "The learned potential PET-MAD began 32 scans, and refined the lowest, which it also tried at 24 other places. Another learned potential climbed from 32 copies of the lowest tops. DFT tried 3 of the lowest paths, and a lower one may exist. Moves between sites and conformers are taken to be faster than the step. One calculator jumped between all these structures, which is the likely cause of any warning on its trajectory's energy.", "known_errors": ["Against 15 barriers of small molecules on Ru, Rh, Ir and NiAl, derived from measurements (three are those of functionals that match molecular beams, one of them RPBE), the mean absolute error was 0.41 eV (46% of the mean size) in rev-vdW-DF2, 0.50 (55%) in r²SCAN+rVV10, 0.35 (39%) in optB88-vdW and 0.16 (18%) in RPBE. On average rev-vdW-DF2 put the 7 from the gas 0.56 eV (77%) too low, the 5 splittings on the surface 0.29 eV (31%) too low and the 3 recombinations 0.28 eV (22%) too high. In rev-vdW-DF2, 29 differences between them of over 0.2 eV (0.87 on average) were 58% off, and 86% had the right sign. So rev-vdW-DF2 missed our pass mark (0.2 eV and 25%, with differences under 50% off and 85% right in sign). RPBE met it. Trends between faces are barely tested. No measured case had a halogen, a precursor or a large ligand, or was on Mo or a silicide.", "In all 26 whole reactions that were checked against tabulated enthalpies (of metal halides, carbonyls and RuO₄), all four methods put the way from the gaseous precursor to the film too far uphill, by a mean 1.6 to 1.9 eV a molecule (47% to 57% of the mean size). Their spread doesn't show this error, and how it's shared among the steps is unknown.", "A random 162 steps were searched again on PET-MAD alone, about three times as hard and from another seed. In rev-vdW-DF2 its top was over 0.1 eV lower (about 14% of a typical barrier) in 24, and that much higher in 11. Only 10 of the lower ones were converged saddles that lead to the products, and those were at most 0.5 eV lower.", "As a test of the program alone, VASP made r²SCAN+rVV10 single points on the same structures for 1099 steps of smaller fragments without spin. Its barriers differed from our DFT code's by a mean 0.004 eV (0.6% of their mean size), and by at most 0.03."], "outcome": "The top is a saddle that was converged on DFT's forces, with a negative curvature along its mode. DFT relaxations from its two sides gave the structures before and after it. Those could stop at 0.05 eV/Å, so either may be a shelf and no true minimum.", "top_above_the_reactants_eV": {"rev-vdW-DF2": 0.63, "r²SCAN+rVV10": 0.66, "optB88-vdW": 0.58, "RPBE": 0.53, "range": "0.13 eV, 22% of their mean size (0.08 eV without RPBE)"}, "reaction_energy_eV": {"rev-vdW-DF2": -0.44, "r²SCAN+rVV10": -0.49, "optB88-vdW": -0.44, "RPBE": -0.43, "range": "0.06 eV, 13% of their mean size (0.05 eV without RPBE)", "signs": "agree"}, "rates": {"about": "By transition-state theory, at kT/h over the highest in free energy of the top and the two sides, with no tunnelling, diffusion or count of equivalent paths. Where two fragments meet, a constant is per site, and is to be multiplied by both coverages. The adsorbate's atoms vibrate harmonically on a rigid slab, with imaginary modes and those under 50 cm⁻¹ raised to that, which understates the entropy of what is loosely bound.", "°C": [200, 300, 400], "forward": {"rev-vdW-DF2_zero_point_change_to_the_top_eV": 0.0, "rev-vdW-DF2_prefactor_over_the_top_at_300_°C_per_s": "8.2e+12", "log10_rate_constant_per_s": {"rev-vdW-DF2": [6.1, 7.3, 8.2], "r²SCAN+rVV10": [5.9, 7.1, 8.0], "optB88-vdW": [6.7, 7.8, 8.6], "RPBE": [7.2, 8.3, 9.0], "range": [1.3, 1.2, 1.0], "range_without_RPBE": [0.8, 0.7, 0.6]}}, "backward": {"rev-vdW-DF2_zero_point_change_to_the_top_eV": 0.01, "rev-vdW-DF2_prefactor_over_the_top_at_300_°C_per_s": "9.3e+12", "log10_rate_constant_per_s": {"rev-vdW-DF2": [1.4, 3.4, 4.9], "r²SCAN+rVV10": [0.6, 2.8, 4.3], "optB88-vdW": [2.0, 3.9, 5.3], "RPBE": [2.6, 4.4, 5.7], "range": [2.0, 1.6, 1.4], "range_without_RPBE": [1.4, 1.1, 1.0]}}}, "in_rev-vdW-DF2": {"apart": {"W(C2H4)Cl4*": "W to 4 W; C to 1 W; C to 3 W; H to 1 W; Cl to 2 W (×2); Cl to 1 W", "WCl4*": "W to 4 W; Cl to 1 W (×3); Cl to 2 W", "C2H4*": "C to 3 W; H to 1 W (×2); C to 2 W"}, "along_the_path": {"before": {"eV_against_the_top_on_the_structures_mesh": -0.61, "parting_W1–C2_Å": 2.33, "bonded": "W to 4 W; C to 1 W; C to 3 W; H to 1 W; Cl to 2 W (×2); Cl to 1 W"}, "top": {"eV_against_the_top_on_the_structures_mesh": 0.0, "parting_W1–C2_Å": 3.23, "bonded": "W to 4 W; C to 1 W; C to 2 W; H to 1 W; Cl to 2 W; Cl to 1 W (×2)"}, "after": {"eV_against_the_top_on_the_structures_mesh": -0.57, "parting_W1–C2_Å": 3.86, "bonded": "W to 4 W; C to 2 W (×2); H to 1 W (×2); Cl to 2 W; Cl to 1 W (×2)"}}, "at_the_top": {"bonds_to_the_slab_Å": {"W1–W(s)": [2.59, 2.75, 2.82, 3.27], "C2–W(s)": [2.21], "C5–W(s)": [2.27, 2.38], "H7–W(s)": [2.06], "Cl9–W(s)": [2.52, 2.61], "Cl10–W(s)": [2.51], "Cl11–W(s)": [2.52]}, "own_bonds_Å": {"C2–C5": 1.49, "C5–H7": 1.15, "W1–Cl8": 2.37, "W1–Cl9": 2.67, "W1–Cl10": 2.4, "W1–Cl11": 2.39}, "bader_charge_e": -1.79, "bader_charges_e": {"W1": 1.05, "C2": -0.3, "C5": -0.46, "Cl8": -0.56, "Cl9": -0.56, "Cl10": -0.53, "Cl11": -0.52}, "work_function_eV": {"clean": 5.02, "with_it": 5.15}, "d_band_centre_of_the_bonded_atoms_when_clean_eV": 0.0, "largest_move_of_a_slab_atom_Å": 0.15, "wavenumbers_cm-1": "151i 36 54 73 85 98 119 134 143 164 189 196 201 239 271 281 287 319 384 426 564 675 874 899 1019 1072 1121 1304 1374 2438 2817 2887 3003", "structure_Å": "W1 0.00 0.00 2.17; C2 2.73 -1.72 2.25; H3 3.80 -1.73 2.51; H4 2.18 -1.21 3.04; C5 2.21 -3.05 1.81; H6 1.27 -3.38 2.30; H7 3.00 -3.85 2.02; Cl8 0.13 -0.78 4.40; Cl9 -2.02 -1.74 2.14; Cl10 1.72 1.61 2.57; Cl11 -1.83 1.49 2.55; W(s) -0.53 -1.37 0.03; W(s) -1.40 1.28 0.08; W(s) 2.19 -1.35 0.14; W(s) 1.34 1.27 0.12; W(s) 3.19 -3.97 -0.02; W(s) -3.32 -1.33 0.02"}}, "run_times": ["a search for a fragment's poses with the learned potential PET-MAD (75 atoms): 1,052 s on 16 vCPUs (Intel Xeon).", "a search for a step's saddles with the learned potential PET-MAD (75 atoms): 2,087 s on 16 vCPUs (Intel Xeon).", "rev-vdW-DF2 search for a saddle and its ends in our DFT code, with the learned potential PET-MAD choosing the steps, 2 runs (75 atoms): 662 to 5,810 s each on 16 vCPUs (AMD EPYC, Intel Xeon).", "rev-vdW-DF2 relaxation of a slab in our DFT code (64 atoms): 78 s on 16 vCPUs (Intel Xeon).", "rev-vdW-DF2 single point on a slab in our DFT code, with a search for lower electronic states, 3 runs (64 to 75 atoms): 122 to 1,990 s each on 16 vCPUs (AMD EPYC, Intel Xeon).", "r²SCAN+rVV10 single point on a slab in our DFT code, with a search for lower electronic states, 2 runs (64 to 75 atoms): 151 to 229 s each on 16 vCPUs (AMD EPYC).", "optB88-vdW single point on a slab in our DFT code, with a search for lower electronic states, 2 runs (64 to 75 atoms): 45 to 56 s each on 16 vCPUs (AMD EPYC).", "RPBE single point on a slab in our DFT code, with a search for lower electronic states, 2 runs (64 to 75 atoms): 29 to 93 s each on 16 vCPUs (AMD EPYC, Intel Xeon).", "searches for saddles and their ends with a learned potential, and not DFT (75 atoms): 27 s on one shared H100.", "rev-vdW-DF2 force constants of an adsorbate by finite differences in our DFT code, 2 runs (75 atoms): 1,418 to 1,953 s each on 16 vCPUs (Intel Xeon)."]}